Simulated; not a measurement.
{"formula": "Ba3Ir(CN)3", "space_group": "P6_3/m", "property": "point defect", "of": {"defect": "C vacancy"}, "method": {"name": "DD-RSH-CAM supercell at one k-point, with the atoms held where r²SCAN left them after a search in PBEsol, and corrected for its size", "program": "VASP 6.6.1, with our DFT code for the band gap and the permittivities, and pydefect 0.10.1 for the correction", "known_error": "This sort of defect wasn't checked systematically, but donors' levels deeper than 0.1 eV were 0.4 eV from measured ones on average, and anion vacancies' 0.2 eV."}, "notes": ["Charges from +2 to −2 were calculated, in a supercell of 60 atoms whose images lie 10.9 Å apart. There, at one mean-value k-point, away from Γ, VASP relaxed nine defect structures with PBEsol, and then, with r²SCAN, the best at each charge that the defect held. A relaxation stops, often at its first step in the second functional, once it is predicted to gain under 4 meV more in the first or 8 meV in the second, and that gain is counted. One that runs out of steps may have up to 50 meV left. The size correction (after Kumagai and Oba) uses a static permittivity of 11.6 to 14.3 by axis.", "Only the nearest neighbours are listed, so longer bonds may be left out."], "caution": "Some of these results are doubtful; see the notes after them.", "structure": {"cell": {"a": 9.267, "c": 5.793}, "sites": [["Ba", "6h", 0.3757, 0.0715, 0.25], ["Ir", "2c", "1/3", "2/3", 0.25], ["C", "6h", 0.1477, 0.6994, 0.25], ["N", "6h", 0.0303, 0.7262, 0.25]], "relaxed_in": "r²SCAN", "starting_structure": "a calculated one from the Materials Project"}, "values": {"host_band_gap_eV": 1.49, "stable_charges": [2, 1, 0, -1, -2], "transition_levels": [{"charges": "+2/+1", "above_valence_band_eV": 0.25, "below_conduction_band_eV": 1.24}, {"charges": "+1/0", "above_valence_band_eV": 0.45, "below_conduction_band_eV": 1.04}, {"charges": "0/-1", "above_valence_band_eV": 0.72, "below_conduction_band_eV": 0.77}, {"charges": "-1/-2", "above_valence_band_eV": 1.16, "below_conduction_band_eV": 0.33}]}, "ground_state": {"method": "r²SCAN", "program": "our DFT code", "energy_above_hull_meV_per_atom": 0, "magnetic_order": "none"}, "notes_on_the_results": {"notes": ["VASP then ran DD-RSH-CAM on five of the defect's structures and on the perfect cell, with the atoms held. Those are the states that were stable in r²SCAN or might become so, and the hybrid hasn't tested any other charge. The valence-band top is the perfect cell's highest level, moved by r²SCAN's step from its k-point to the true top, and the gap of 1.5 eV is DD-RSH-CAM's by our DFT code. These values leave out spin–orbit coupling, which hardly changes the ground state's gap. DD-RSH-CAM's share of exact exchange falls from 100% at short range to 18% at long range, which is the inverse of the crystal's electronic permittivity, and is half way between at 0.4 Å. Where a band edge is made of d levels whose shell isn't full, DD-RSH-CAM's gap can be far too wide: by 1 to 3 eV in the monoxides from MnO to NiO (Liu et al., 2020, J. Phys.: Condens. Matter 32, 015502). In our tests it is 0.7 eV too wide in TiO₂, whose shell is empty, and in LiCoO₂, whose cobalt has no moment, it is 6.5 eV where HSE06 gives 4.2.", "As the Fermi level rises through the gap, the defect's charge goes from +2 to +1, then 0, then −1, then −2. (+2/+1) lies 0.25 eV above the valence-band top and 1.24 eV below the conduction-band bottom. (+1/0) lies 0.45 eV above the valence-band top and 1.04 eV below the conduction-band bottom. (0/−1) lies 0.72 eV above the valence-band top and 0.77 eV below the conduction-band bottom. (−1/−2) lies 1.16 eV above the valence-band top and 0.33 eV below the conduction-band bottom.", "Counting from the valence-band top, the study from r²SCAN's energies, in HSE06's gap of 1.1 eV, has (+1/0) at 0.11 eV; (0/−1) at 0.64 eV; (−1/−2) at 1.05 eV. That puts (+1/0) 1.02 eV, (0/−1) 0.49 eV and (−1/−2) 0.08 eV below HSE06's conduction-band bottom.", "At a charge of 0, one N atom nearby moves 1.0 Å, into the empty site, and then has 1 Ir at 2.01 Å. At a charge of −1, with one unpaired electron and 62% of the atoms' spin on one N and one Ir, its nearest N (at first 1.23 Å away) moves about 0.75 Å inwards. At a charge of +1, with one unpaired electron and 84% of the atoms' spin on one N and one Ir, one N atom nearby moves 1.0 Å, into the empty site, and then has 1 Ir at 1.91 Å. At a charge of −2, its nearest N (at first 1.23 Å away) moves about 0.6 Å inwards. At a charge of +2, its nearest N (at first 1.23 Å away) moves about 0.9 Å inwards.", "At a charge of −2, DD-RSH-CAM leaves a force of 1.6 eV/Å, net of any in the perfect cell, on an atom, so that state might gain up to some tenths of an eV by relaxing.", "That near the valence-band top, and at so high a charge, (+2/+1) may not lie in the gap at all, given the error of the correction for the cell's size.", "The charge +1 is stable by only 0.10 eV, which is within this method's error, so it may not be stable at all.", "The remaining notes are on the crystal's structure and ground state.", "At its size, the gap in r²SCAN is typically 20 to 40% too narrow, by our tests, and can be under half the real one."]}, "run_times": {"this_property": ["Our DFT code, r²SCAN DFPT permittivity and Born charges with their ground state (20 atoms, 96 k-points, further k-points of its own for the field's response): 30 s on 16 vCPUs (AMD EPYC).", "Our DFT code, RPA@r²SCAN dielectric matrix at one q-point with its ground state (20 atoms, 2 k-points, 1,797 empty bands, 150 eV screening cutoff): 74 s on 16 vCPUs (AMD EPYC).", "Our DFT code, DD-RSH-CAM single point (20 atoms, 45 k-points): 2.5 min on 16 vCPUs (AMD EPYC).", "Our DFT code, DD-RSH-CAM's screened stand-in single point with band energies (20 atoms, 45 k-points, bands at 2 k-points): 3.4 min on 16 vCPUs (AMD EPYC).", "Our DFT code, r²SCAN single point (20 atoms, 36 k-points): 18 s on 4 vCPUs (AMD EPYC).", "Our DFT code, HSE06 single point with band energies (20 atoms, 45 k-points, bands at 2 k-points): 2.6 min on 16 vCPUs (AMD EPYC).", "Our DFT code, HSE06 single point (20 atoms, 45 k-points): 1.8 min on 16 vCPUs (AMD EPYC).", "Our DFT code, r²SCAN single point with band energies (20 atoms, 80 k-points, bands at 4 k-points): 19 s on 4 vCPUs (AMD EPYC).", "Our DFT code, r²SCAN DFPT Γ-point phonons, permittivity and Born charges with their ground state (20 atoms, 96 k-points, further k-points of its own for the field's response): 99 s on 16 vCPUs (AMD EPYC).", "pydefect, finite-size charge corrections, 17 runs: 2 to 3 s each on 4 vCPUs, summing to 38 s.", "Its runs, timed or not, include those on the perfect crystal, and the semilocal search for the defect's structures."]}}